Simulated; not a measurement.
{"formula": "BaNb2O4", "space_group": "Pbcm", "property": "point defect", "of": {"defect": "Cl on O's site", "site": ["O", "4d", 0.4815, 0.6519, 0.25]}, "method": {"name": "r²SCAN supercell at one k-point, searched from several starting structures in PBEsol, relaxed in VASP, given its energies by single points in our DFT code, corrected for its size, and set against HSE06's band edges", "program": "VASP 6.6.1 for the supercells' structures, with our DFT code for their energies, our DFT code for the band edges and the permittivity, and pydefect 0.10.1 for the correction", "known_error": "Twenty donors' levels were 0.15 eV from measured ones on average, but the seven deeper than 0.1 eV were 0.4 off and the worst 1.4, and localised holes were up to 0.8 eV too deep; formation energies were 0.5 eV off for Schottky and Frenkel pairs, nearly all in halides, and a like calculation of neutral oxygen vacancies was 0.8 eV off. All those tests but the oxygen vacancies' had VASP's energies for the supercells, and not our DFT code's. The cells weren't relaxed again in our DFT code, which would usually change the energies only slightly."}, "caution": "Some of these results are doubtful; see the notes after them.", "values": {"host_band_gap_eV": 1.46, "stable_charges": [1, 0, -1], "transition_levels": [{"charges": "+1/0", "above_valence_band_eV": 0.6, "below_conduction_band_eV": 0.86}, {"charges": "0/-1", "above_valence_band_eV": 0.7, "below_conduction_band_eV": 0.76, "kind": "hole localised at the defect"}], "formation_energy_with_fermi_level_at_valence_band_top_eV": {"+1": 2.2, "0": 2.8, "-1": 3.5}, "formation_energy_with_fermi_level_in_mid_gap_eV": 2.77, "growth_for_these_energies": {"favours_the_defect": "most", "chemical_potentials_from_elements_at_0_K_eV": {"Cl": -3.08, "O": -4.12}, "in_equilibrium_with": ["the phases into which the crystal would decompose, in its place", "solid Ba₂Nb₅O₉ from the Materials Project", "solid BaNbO₃ from the Materials Project", "solid BaCl₂ from the Materials Project"]}, "unpaired_electrons": {"+1": 0, "0": 1, "-1": 0}}, "structure": {"cell": {"a": 5.12, "b": 13.248, "c": 5.907}, "sites": [["Ba", "4d", 0.2085, 0.0038, 0.25], ["Nb", "4c", 0.3481, 0.25, 0], ["Nb", "4d", 0.1533, 0.748, 0.25], ["O", "4d", 0.4815, 0.6519, 0.25], ["O", "4d", 0.4882, 0.8451, 0.25], ["O", "8e", 0.0127, 0.1513, 0.5045]], "relaxed_in": "r²SCAN", "starting_structure": "a guess, made by putting other elements into another crystal's structure, and relaxing or resizing it with learned potentials"}, "ground_state": {"method": "r²SCAN", "program": "our DFT code", "energy_above_hull_meV_per_atom": 44, "magnetic_order": "none"}, "notes_on_the_results": {"notes": ["Charges from +1 to −1 were calculated, in a supercell of 112 atoms whose images lie 11.8 Å apart. There, at one mean-value k-point, away from Γ, VASP relaxed 14 defect structures with PBEsol, and then, with r²SCAN, the best at each charge that the defect held. A relaxation stops, often at its first step in the second functional, once it is predicted to gain under 4 meV more in the first or 8 meV in the second, and that gain is counted. One that runs out of steps may have up to 50 meV left. The size correction (after Kumagai and Oba) uses a static permittivity of 10.6 to 15.6 by axis. Of three sites it is on the one that is lowest at a charge of +1, by 0.09 and 0.44 eV in PBEsol. Its other charges were started only there, and on another site its levels may differ.", "Aligned by the mean electrostatic potential, HSE06's valence-band top lies 0.26 eV below r²SCAN's, and its conduction-band bottom 0.31 eV above r²SCAN's, whose gap is 0.89 eV with the supercell's settings. Unless it is said below, a deep level stays put while those edges move, so its depth changes by that edge's shift.", "The formation energies and levels are from single points in our DFT code with r²SCAN, at the same k-point, on the structures that VASP relaxed: the perfect cell's and the defect's at charges of +1, 0 and −1, and also as the trapped hole distorts it. The elements' energies are our DFT code's too, as the chemical potentials are. The structures, the spins, the orbitals that decide which states count and the relaxation that follows a capture are VASP's. So are r²SCAN's own gap and band edges above.", "At the level (0/−1) the hole is localised on a bonded pair of Nb that were 2.91 Å apart. Its energy is taken from the orbital that it empties, in the distorted cell with that orbital filled, since r²SCAN would spread it out, and moves with the valence-band top from r²SCAN to HSE06. In our tests holes that spread this far over their neighbours came out 0.2 to 0.3 eV too deep in a cell of the usual size.", "At a charge of +1, it has 3 Nb at 2.46 to 2.66 Å, 1 Ba at 2.80 Å and 2 O at 2.89 Å, where O had 3 Nb at 2.11 to 2.15 Å, 1 Ba at 2.52 Å and 3 O at 2.56 to 2.94 Å (of which 1 O is now 3.12 Å away), and lies 0.6 Å off the site. At a charge of −1, it has 4 Ba at 2.76 to 3.04 Å, 5 O at 2.79 to 3.26 Å and 1 Nb at 2.89 Å, where O had 3 Nb at 2.11 to 2.15 Å, 1 Ba at 2.52 Å and 3 O at 2.56 to 2.94 Å (of which 2 Nb are now 3.68 Å away and 1 O is now 4.25 Å away), and lies 1.8 Å off the site. At a charge of 0 the defect has the localised hole. It is shared by two Nb that were already bonded, and hold 24% and 23% of its orbital. Their bond lengthens from 2.91 to 2.96 Å. The first Nb's 5 bonds to O, of 2.10 to 2.20 Å, change by between −0.02 and +0.01 Å. Farther out, one Cl at 3.68 Å moves most, by 0.31 Å inwards.", "These energies put the crystal 44 meV per atom above its competing phases of other formulas, so it is taken as level with them, which narrows the chemical potentials' range or fixes them.", "The following capture's numbers are only for information, and aren't settled, since the carrier is loosely trapped, and in GaN such a one's emission came out 0.8 eV too low. At a charge of 0 the defect can capture an electron from the conduction-band bottom, which frees 0.76 eV. The atoms then move, by 2.9 amu^½ Å in mass-weighted distance, and give 0.26 eV to phonons, so the emission peaks at 0.50 eV. Of that relaxation, 0.06 eV is the correction for the cell's size, mostly for the ions' polarisation beyond it. The motion and its forces are only those within the cell. By the forces that set off that motion, the phonons' mean energy is 32 meV, and so the Huang–Rhys factor is 8.2. That makes the band 0.22 eV wide at half its height in the cold, and 0.29 eV at 300 K. The two states' parabolas cross 0.23 eV up, which is the classical barrier to capture without light. Any error in HSE06's gap passes into these energies.", "Cl₂ and O₂ are taken as no richer than at 1000 K and 1 bar, and all else is at 0 K. The supercell's shape and volume were held, and the strain around this Cl reaches its images, so the formation energies may be too high or too low.", "The charge 0 is stable by only 0.05 eV, which is within this method's error, so it may not be stable at all. Only the nearest neighbours are listed, so longer bonds may be left out.", "The remaining notes are on the crystal's structure and ground state.", "At its size, the gap in r²SCAN is typically 20 to 40% too narrow, by our tests, and can be under half the real one."]}, "run_times": {"this_property": ["Our DFT code, r²SCAN single point (28 atoms, 24 k-points): 14 s on 4 vCPUs (Intel Xeon).", "Our DFT code, HSE06 single point with band energies (28 atoms, 36 k-points, bands at 1 k-point): 2.5 min on 32 vCPUs (Intel Xeon).", "Our DFT code, HSE06 single point (28 atoms, 36 k-points): 2.1 min on 32 vCPUs (Intel Xeon).", "Our DFT code, r²SCAN single point with band energies (28 atoms, 64 k-points, bands at 4 k-points): 37 s on 4 vCPUs (Intel Xeon).", "Our DFT code, r²SCAN DFPT Γ-point phonons, permittivity and Born charges with their ground state (28 atoms, 60 k-points, further k-points of its own for the field's response): 2.8 min on 16 vCPUs (AMD EPYC).", "pydefect, finite-size charge corrections, 40 runs: 2 to 4 s each on 4 vCPUs, summing to 1.9 min.", "Our DFT code, r²SCAN single point, 5 runs (112 atoms, 1 k-point): from 82 s (charged cell) to 3.8 min (spin-polarised) on 4 vCPUs (Intel Xeon), summing to 11 min.", "Our DFT code, r²SCAN single point with band energies (28 atoms, 64 k-points, bands at 14 k-points): 72 s on 4 vCPUs (Intel Xeon).", "Its runs, timed or not, include those on the perfect crystal, and any on an element, but not those behind its hull of competing phases."]}}